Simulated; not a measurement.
{"formula": "Tl3Ce3TiS8", "space_group": "R-3m", "property": "electric field gradients and quadrupole couplings", "method": {"name": "r²SCAN+rVV10", "program": "dft", "known_error": "In our tests on 74 crystals, none a known magnet or with a U, 83 quadrupole couplings lay typically 10% from the measured ones, but small ones can be far off, and in four salts with nearly degenerate d orbitals Fe's Mössbauer splittings were mostly 1.6 to 3 times too large."}, "notes": ["The gradients are for atoms at rest. Vzz is the tensor's principal value of largest size. A coupling is the size of eQVzz/h, for the isotope's tabulated quadrupole moment Q (Stone, IAEA, INDC(NDS)-0833, 2021). A site's number counts its element's sites in the structure's order.", "Spin–orbit coupling is left out, which can move the gradients at and beside Tl and Ce. In our tests it moved some heavy elements' by next to nothing, and Bi's in Bi₂Se₃ by over half.", "We haven't compared a gradient at Tl with measurement, so the known error doesn't cover it.", "The gradients are those of the magnetic state, whose order, uneven filling of the orbitals or slight distortion can give a site a gradient or an asymmetry that the structure's symmetry forbids. Where it makes a site's atoms differ, the largest is given. An NQR line leaves out the hyperfine field of that order, which would split it.", "The remaining notes are on the crystal's structure and ground state.", "r²SCAN leaves the 4f electron of trivalent Ce at the Fermi level, which can make an insulator a metal. A partly filled 4f shell has several states in r²SCAN, and a calculation can end in one that is up to 0.1 eV per atom above the lowest.", "r²SCAN+rVV10 can give a metal moments that are too large, or that the real one lacks, and can choose the wrong order."], "caution": "Some of these results are doubtful; see the notes after them.", "values": {"sites": {"Tl": {"Vzz_1e21_V_per_m2": -8.75, "asymmetry": 0.36}, "Ce": {"Vzz_1e21_V_per_m2": null}, "Ti": {"Vzz_1e21_V_per_m2": -0.91, "asymmetry": 0.04, "Vzz_axis": "along c", "isotope": "49Ti", "quadrupole_coupling_size_MHz": 5.44, "highest_NQR_line_MHz": 1.16}, "S1": {"Vzz_1e21_V_per_m2": 2.16, "asymmetry": 0.01, "isotope": "33S", "quadrupole_coupling_size_MHz": 3.62, "highest_NQR_line_MHz": 1.81}, "S2": {"Vzz_1e21_V_per_m2": -2.08, "asymmetry": 0.83, "isotope": "33S", "quadrupole_coupling_size_MHz": 3.49, "highest_NQR_line_MHz": 1.93}}}, "structure": {"cell": {"a": 8.069, "c": 22.301}, "sites": [["Tl", "9d", 0.5, 0, 0.5], ["Ce", "9e", 0.5, 0, 0], ["Ti", "3a", 0, 0, 0], ["S", "6c", 0, 0, 0.2632], ["S", "18h", 0.1477, 0.8523, 0.0634]], "relaxed_in": "r²SCAN+rVV10", "starting_structure": "a calculated one from the Alexandria database"}, "ground_state": {"method": "r²SCAN+rVV10", "program": "dft", "energy_above_hull_meV_per_atom": 69, "magnetic_order": "ferrimagnetic", "kind_of_order_is_decided_in_this_method": false}, "notes_on_the_results": {"notes": ["In 10²¹ V/m², Vzz comes out as +7.51 (asymmetry 0.02) at Ce. That isn't given as a value, since the f shell may be partly filled, and this calculation can't be relied on for which of its orbitals are filled.", "At Tl, S1 and S2, a coarser mesh of k-points may change the gradient by up to a quarter, or by 0.04 × 10²¹ V/m² where it is small.", "Where the asymmetry is near 1, Vzz's sign and axis say little.", "The remaining notes are on the crystal's structure and ground state.", "The magnetic order is undecided, since the states that were compared may fill their orbitals differently."]}, "run_times": {"this_property": ["r²SCAN+rVV10 single point with electric field gradients, 2 runs (15 atoms, spin-polarised): 2.7 min (6×6×6 k-mesh) and 5.6 min (480 k-points) on 16 vCPUs (AMD EPYC)."]}}